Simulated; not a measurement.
{"formula": "YAuAl4", "space_group": "Cmcm", "property": "relaxed structure and formation energy", "method": {"name": "r²SCAN", "program": "our DFT code", "known_error": "On alloys and other crystals with few anions or none in our tests, it missed measured formation enthalpies by 0.05 eV per atom and volumes by 1.5% on average. Its competing phases and elements may have used any of our builds. Put on one zero, their energies agreed within 0.13 meV per atom in nine of ten, but about one magnetic run in fifty ended in another state."}, "notes": ["A learned potential took the relaxation's first steps, and DFT finished it. No distortion of lower symmetry was looked for, except any that an order of spins or orbitals brings, so the crystal may be unstable against one.", "The values with spin–orbit coupling rest on a further run, with no atom moved. All the others leave it out. In our tests on six compounds, our DFT code and VASP differed by 0.01 eV per atom on average in the coupling's effect on the formation energy.", "The hull is built from a list of measured and predicted phases of these elements, in the same method. Most of those were relaxed by a learned potential and then loosely by DFT, which in a few left the potential's cell as it was.", "In our tests the cohesive energies of 22 transition metals missed by 0.4 eV per atom on average, and a compound carries its elements' errors in proportion.", "The states at the Fermi level are averaged over about 0.1 eV.", "A label such as Al1 counts that element's sites, in the structure's order.", "The formation energy is relative to hcp Y (ferromagnetic in r²SCAN, unlike the real metal; the moments lower that metal by about 40 meV per Y atom), fcc Au and fcc Al.", "Our list of phases has no other structure of this formula, so none was compared."], "values": {"formation_energy_eV_per_atom": -0.476, "energy_above_hull_meV_per_atom": 72, "cohesive_energy_eV_per_atom": 4.13, "band_gap_eV": 0.0, "states_at_fermi_level_per_eV_per_atom": 0.27, "unenhanced_sommerfeld_coefficient_mJ_per_K2_per_mol_of_atoms": 0.63, "density_g_per_cm3": 5.82, "volume_Å3_per_atom": 18.73, "magnetic_order": "none", "formation_energy_with_spin_orbit_eV_per_atom": -0.495, "band_gap_with_spin_orbit_eV": 0.0, "states_at_fermi_level_with_spin_orbit_per_eV_per_atom": 0.27, "dimensions_of_bonding": 3, "is_polar": false, "nearest_neighbours_Å": {"Au–Al": 2.52, "Al–Al": 2.68, "Y–Al": 2.89}, "neighbours": {"Y": "11 Al at 2.89 to 3.48 Å and 2 Au at 3.22 Å", "Au": "7 Al (1 at 2.52, 2 at 2.54 and 4 at 2.63 Å) and 2 Y at 3.22 Å", "Al1": "6 Al (2 at 2.79 and 4 at 2.92 Å) and 4 Y at 3.23 Å", "Al2": "1 Au at 2.52 Å, 3 Y (1 at 2.89 and 2 at 3.48 Å) and 8 Al (4 at 2.92 and 4 at 2.98 Å) [distorted cuboctahedron]", "Al3": "3 Au (1 at 2.54 and 2 at 2.63 Å), 4 Al (1 at 2.68, 1 at 2.79 and 2 at 2.98 Å) and 2 Y at 3.11 Å"}, "lowest_mixture_of_other_formulas": [{"formula": "YAuAl3", "space_group": "I4mm", "share_of_atoms": 0.417, "formation_energy_eV_per_atom": -0.65, "structure_is_by_analogy": true}, {"formula": "YAl3", "space_group": "P6_3/mmc", "share_of_atoms": 0.333, "formation_energy_eV_per_atom": -0.468, "structure_is_from": "the Materials Project"}, {"formula": "AuAl2", "space_group": "Fm-3m", "share_of_atoms": 0.25, "formation_energy_eV_per_atom": -0.483, "structure_is_from": "the Materials Project"}], "energy_above_that_mixture_meV_per_atom": 72}, "structure": {"cell": {"a": 4.185, "b": 15.737, "c": 6.826}, "sites": [["Y", "4c", 0, 0.3872, 0.25], ["Au", "4c", 0, 0.7313, 0.25], ["Al", "4a", 0, 0, 0], ["Al", "4c", 0, 0.571, 0.25], ["Al", "8f", 0, 0.1758, 0.0538]], "relaxed_in": "r²SCAN", "before_relaxation": {"source": "a calculated one from the Alexandria database", "space_group": "Cmcm", "cell": {"a": 4.218, "b": 15.77, "c": 6.887}, "sites": [["Y", "4c", 0, 0.386, 0.25], ["Au", "4c", 0, 0.7295, 0.25], ["Al", "4a", 0, 0, 0], ["Al", "4c", 0, 0.5685, 0.25], ["Al", "8f", 0, 0.1752, 0.0523]]}}, "notes_on_the_results": {"notes": ["No lower state came from starting with parallel or opposed spins.", "Its electrons could fill whole bands, but these overlap the next by at least 1.04 eV."]}, "run_times": {"relaxation_and_ground_state": ["The learned potential PET-MAD, first guess at the structure, which DFT may not use (12 atoms): 12 s on 4 vCPUs (Intel Xeon).", "Our DFT code, r²SCAN single point, 8 runs (12 atoms): from 8 s (192 k-points, light settings) to 20 s (384 k-points) on 4 vCPUs (Intel Xeon), summing to 1.8 min.", "Our DFT code, r²SCAN single point, 4 runs (24 atoms, spin-polarised, light settings): from 9 s (96 k-points) to 33 s (80 k-points) on 16 vCPUs, summing to 70 s.", "Our DFT code, r²SCAN relaxation (12 atoms, 162 k-points, 6 steps): 5 s on 16 vCPUs (AMD EPYC).", "Our DFT code, r²SCAN single point with band energies (12 atoms, 240 k-points, bands at 217 k-points): 6 s on 16 vCPUs (AMD EPYC).", "Our DFT code, r²SCAN single point with density of states (12 atoms, 135 k-points, 1,080-point k-mesh for the density of states): 7 s on 16 vCPUs (Intel Xeon).", "Our DFT code, r²SCAN+SOC single point with density of states (12 atoms, 135 k-points, 1,080-point k-mesh for the density of states): 13 s on 16 vCPUs (AMD EPYC).", "Together these used 35 vCPU-minutes."]}}